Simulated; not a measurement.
{"formula": "V2Pd9Bi", "space_group": "P4/mmm", "property": "altermagnetism and spin splitting", "method": {"name": "r²SCAN", "program": "dft", "known_error": "Its classing of a given order agreed with a second analysis for all 137 antiferromagnets in our tests, so it is as sure as the calculated order and structure."}, "notes": ["The values leave out spin–orbit coupling.", "The remaining notes are on the crystal's structure and ground state.", "r²SCAN can give a metal moments that are too large, or that the real one lacks, and can choose the wrong order."], "structure": {"cell": {"a": 3.961, "c": 11.866}, "sites": [["V", "2g", 0, 0, 0.3401], ["Pd", "1c", 0.5, 0.5, 0], ["Pd", "2e", 0, 0.5, 0.5], ["Pd", "2h", 0.5, 0.5, 0.3395], ["Pd", "4i", 0, 0.5, 0.1809], ["Bi", "1a", 0, 0, 0]], "relaxed_in": "r²SCAN", "starting_structure": "a calculated one from the Alexandria database"}, "values": {"is_altermagnet": false, "largest_spin_moment_within_a_sphere_μB": 1.93}, "ground_state": {"method": "r²SCAN", "program": "dft", "energy_above_hull_meV_per_atom": 12, "magnetic_order": "antiferromagnetic"}, "notes_on_the_results": {"notes": ["In the calculated order, spins are opposed in all of the V–V pairs at 3.80 Å and in all at 3.96 Å. The real crystal's pattern can be another.", "It isn't an altermagnet, since a translation takes one spin's atoms to the other's, which makes the two spins' bands the same at every k-point. None of the orders that were searched is one."]}}